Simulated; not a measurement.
{"formula": "RbK2AgO", "space_group": "P4/mmm", "property": "orbital make-up of the electronic states", "method": {"name": "r²SCAN+rVV10, with Löwdin's projections of the states", "program": "our DFT code", "known_error": "In our tests on 61 crystals, our DFT code and VASP agreed within 0.05 eV on a centre and 1 point on a share nine times in ten, but another choice of orbitals often changes a share by 10 to 60% of itself, and typically moves a centre by 0.1 eV, or by 0.3 for an early metal's d and 0.7 for a metal's p."}, "notes": ["Our DFT code projects the states on free atoms' orbitals, made orthogonal by Löwdin's method, and our own script averages over energy, so counts and shares are approximate.", "A shell's centre is the mean energy of the middle 80% of its filled states, over all its element's atoms, and its marks are the means around their 10% and 90% points. Its count includes its share of the bonds, so a formally empty shell has one too.", "What a shell has below the lowest energy that is counted, as in the 2s bands of N, O and F, is left out, so its count can be short.", "Energies are from the valence-band top, and states are counted down to −12 eV, or −17 for Rb 4p and K 3p. A shell may have gaps between its marks, so its centre is a mean and needn't be a level. Weight in a distant band can pull a mark far out, and the centre too.", "The shares of the highest filled and the lowest empty state are means over any states that are degenerate with them. Those within 0.3 eV can differ, since a flatter band nearby can outweigh that state.", "These states are calculated without spin–orbit coupling, which would split Rb 4p.", "The remaining notes are on the crystal's structure and ground state.", "r²SCAN+rVV10 puts Cu's and Ag's filled d levels too high, so such a compound's gap is typically 0.6 to 1.1 eV too narrow, and can close."], "caution": "Some of these results are doubtful; see the notes after them.", "values": {"filled_shells": {"Rb 4p": {"electrons_per_atom": 6.0, "centre_eV": -11.41, "lower_mark_eV": -11.6, "upper_mark_eV": -10.9}, "K 3p": {"electrons_per_atom": 6.0, "centre_eV": -14.09, "lower_mark_eV": -14.3, "upper_mark_eV": -13.5}, "Ag 4d": {"electrons_per_atom": 10.0, "centre_eV": -4.14, "lower_mark_eV": -4.2, "upper_mark_eV": -4.1}, "O 2p": {"electrons_per_atom": 5.4, "centre_eV": -0.54, "lower_mark_eV": -0.9, "upper_mark_eV": -0.2}}, "shares_within_0.3_eV_of_the_valence_band_top_percent": {"O 2p": 93, "the rest": 7}, "shares_within_0.3_eV_of_the_conduction_band_bottom_percent": {"O 2p": 5, "the rest": 95}, "shares_of_the_highest_filled_state_percent": {"O 2p": 94, "the rest": 6}, "shares_of_the_lowest_empty_state_percent": {"the rest": 100}}, "structure": {"cell": {"a": 5.249, "c": 5.545}, "sites": [["Rb", "1a", 0, 0, 0], ["K", "2e", 0, 0.5, 0.5], ["Ag", "1c", 0.5, 0.5, 0], ["O", "1b", 0, 0, 0.5]], "relaxed_in": "r²SCAN+rVV10", "starting_structure": "a calculated one from the Alexandria database"}, "ground_state": {"method": "r²SCAN+rVV10", "program": "our DFT code", "energy_above_hull_meV_per_atom": 115, "magnetic_order": "none"}, "notes_on_the_results": {"notes": ["The highest energy at which Rb 4p holds most of the states is −10.82 eV, and the next band begins 6.60 eV above that. The highest energy at which K 3p holds most of the states is −13.22 eV, and the next band begins 1.60 eV above that.", "The rest of the states lies in shells that aren't named, such as most elements' outer s, or in no orbital, as between the atoms. At the conduction-band bottom it is so large that the named shells are a poor description. Most metals' empty p shells aren't projected on, so their neighbours' counts and shares take in part of that weight."]}, "run_times": {"this_property": ["Our DFT code, r²SCAN+rVV10 single point with density of states (5 atoms, 6×6×6 k-mesh, 1,210-point k-mesh for the density of states): 10 s on 16 vCPUs (Intel Xeon)."]}}